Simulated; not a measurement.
{"formula": "Li2Cu2PaTe4", "space_group": "C2/m", "property": "electric field gradients and quadrupole couplings", "method": {"name": "r²SCAN+rVV10", "program": "dft", "known_error": "In our tests on 74 crystals, none a known magnet or with a U, 83 quadrupole couplings lay typically 10% from the measured ones, but small ones can be far off, and in four salts with nearly degenerate d orbitals Fe's Mössbauer splittings were mostly 1.6 to 3 times too large."}, "notes": ["The gradients are for atoms at rest. Vzz is the tensor's principal value of largest size. A coupling is the size of eQVzz/h, for the isotope's tabulated quadrupole moment Q (Stone, IAEA, INDC(NDS)-0833, 2021). A site's number counts its element's sites in the structure's order.", "Spin–orbit coupling is left out, which can move the gradients at and beside Pa and Te. In our tests it moved some heavy elements' by next to nothing, and Bi's in Bi₂Se₃ by over half.", "The gradients are those of the magnetic state, whose order, uneven filling of the orbitals or slight distortion can give a site a gradient or an asymmetry that the structure's symmetry forbids. Where it makes a site's atoms differ, the largest is given. An NQR line leaves out the hyperfine field of that order, which would split it.", "The remaining notes are on the crystal's structure and ground state.", "Few compounds of Pa have been made, so a missing competing phase is likelier than usual.", "A partly filled 5f shell has several states in r²SCAN, and a calculation can end in one that is up to 0.1 eV per atom above the lowest, with another gap and another ranking of the magnetic orders.", "r²SCAN+rVV10 can choose the wrong magnetic order, or give one to a crystal that really has none."], "caution": "Some of these results are doubtful; see the notes after them.", "values": {"sites": {"Li": {"Vzz_1e21_V_per_m2": 0.087, "asymmetry": 0.02, "isotope": "7Li", "quadrupole_coupling_size_MHz": 0.084, "highest_NQR_line_MHz": 0.042}, "Cu": {"Vzz_1e21_V_per_m2": 1.24, "asymmetry": 0.89, "Vzz_axis": "at 22° to its shortest bond (to Te)", "isotope": "63Cu", "quadrupole_coupling_size_MHz": 6.57, "highest_NQR_line_MHz": 3.7}, "Pa": {"Vzz_1e21_V_per_m2": null}, "Te1": {"Vzz_1e21_V_per_m2": -17.8, "asymmetry": 0.84}, "Te2": {"Vzz_1e21_V_per_m2": 17.8, "asymmetry": 0.34}}}, "structure": {"cell": {"a": 15.442, "b": 4.07, "c": 8.438, "beta": 120.64}, "sites": [["Li", "4i", 0.1206, 0, 0.6889], ["Cu", "4i", 0.3154, 0, 0.012], ["Pa", "2a", 0, 0, 0], ["Te", "4i", 0.2289, 0, 0.2187], ["Te", "4i", 0.4943, 0, 0.7239]], "relaxed_in": "r²SCAN+rVV10", "starting_structure": "a calculated one from the Alexandria database"}, "ground_state": {"method": "r²SCAN+rVV10", "program": "dft", "energy_above_hull_meV_per_atom": 50, "magnetic_order": "antiferromagnetic"}, "notes_on_the_results": {"notes": ["In 10²¹ V/m², Vzz comes out as +13.1 (asymmetry 0.74) at Pa. That isn't given as a value, since the f shell may be partly filled, and this calculation can't be relied on for which of its orbitals are filled.", "By Löwdin's projections, Cu's d orbitals hold 9.81 electrons, and dxy + dx²−y² − (dxz + dyz)/2 − dz² is +0.02, with z along the axis of Vzz. These counts move charge from anions to cations, so they compare only between sites with like neighbours, and to about 0.03 electron. A positive imbalance makes Vzz more positive, but uneven p orbitals, which aren't counted, often outweigh it.", "Where the asymmetry is near 1, Vzz's sign and axis say little.", "The remaining notes are on the crystal's structure and ground state.", "The ground state's moments on protactinium are the spins alone, without the orbital moments that spin–orbit coupling brings. The real moments on protactinium, and their order, may be quite different, or they may vanish.", "In r²SCAN+rVV10, a gap as narrow as this crystal's is often half the real one, or less."]}, "run_times": {"this_property": ["r²SCAN+rVV10 single point with electric field gradients (18 atoms, 216 k-points, spin-polarised): 91 s on 16 vCPUs (Intel Xeon).", "r²SCAN+rVV10 single point (18 atoms, 216 k-points, spin-polarised): 2.5 min on 16 vCPUs (Intel Xeon).", "Together these used 64 vCPU-minutes."]}}